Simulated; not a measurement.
{"formula": "Sc3Pd2Ga9", "space_group": "Immm", "property": "plasma frequency and Fermi velocity", "method": {"name": "r²SCAN", "program": "The DFT code and BoltzTraP2 26.3.1", "known_error": "In our tests on 28 metals, its plasma frequencies missed the measured ones by 13% in the median and were mostly too high, most of all in the magnets Fe and FeSn, at 1.7 and 2.6 times the measured."}, "notes": ["BoltzTraP2 interpolated the bands from 1031 irreducible k-points. The sums over the Fermi surface are at 300 K, without spin–orbit coupling. The plasma frequency is Drude's, unscreened. All electrons are taken to have one mean free path λ, which isn't calculated. Correlations that make electrons heavier are left out."], "values": {"plasma_frequency_eV": 2.46, "rms_fermi_velocity_1e5_m_per_s": 4.21, "resistivity_times_mean_free_path_1e-16_ohm_m2": 39.3, "lowest_plasma_frequency_eV": 2.25, "highest_plasma_frequency_eV": 2.81, "resistivity_times_mean_free_path_along_best_axis_1e-16_ohm_m2": 32.8, "resistivity_times_mean_free_path_along_worst_axis_1e-16_ohm_m2": 46.7}, "structure": {"cell": {"a": 4.135, "b": 9.34, "c": 12.095}, "sites": [["Sc", "2a", 0, 0, 0], ["Sc", "4i", 0, 0, 0.2962], ["Pd", "4h", 0, 0.1784, 0.5], ["Ga", "2d", 0.5, 0, 0.5], ["Ga", "8l", 0, 0.285, 0.1404], ["Ga", "8l", 0, 0.3696, 0.3475]], "relaxed_in": "r²SCAN", "starting_structure": "a calculated one from the Alexandria database"}, "ground_state": {"method": "r²SCAN", "program": "dft", "energy_above_hull_meV_per_atom": 7, "magnetic_order": "none"}, "notes_on_the_results": {"notes": ["The plasma frequency is 2.81 eV along a, 2.27 along c and 2.25 along b, with a root mean square of 2.46. On their own k-mesh, these sums have 0.22 states per eV and atom at the Fermi level.", "The resistivity times λ is 32.8 × 10⁻¹⁶ Ω m² along a, 40.9 along b and 46.7 along c, with a harmonic mean of 39.3."]}, "run_times": {"this_property": ["r²SCAN single point with band energies, 7 runs (14 atoms, 288 k-points): from 15 s (bands at 64 k-points) to 56 s (bands at 1,031 k-points) on 16 vCPUs (AMD EPYC), summing to 3.8 min.", "BoltzTraP2, band interpolation and Boltzmann transport, 4 runs (14 atoms, 6 bands): from 3 s (64 irreducible k-points) to 10 s (1,031 irreducible k-points) on 4 vCPUs (AMD EPYC), summing to 20 s.", "Together these used 61 vCPU-minutes."]}}